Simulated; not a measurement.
{"formula": "CaCu3MnRu3O12", "space_group": "R-3", "property": "magnetic ground state among collinear orders", "method": {"name": "r²SCAN+U (U = 1.7 eV on Mn)", "program": "dft", "known_error": "On oxides and halides with a U in our tests, it told rightly whether a magnet has a net moment or is an antiferromagnet in 158 of 184, missed measured ordered moments by 0.3 μB on average, and gave an order to 10 of 11 that really have none. Its competing phases and elements may have used any of our builds. Put on one zero, their energies agreed within 0.13 meV per atom in nine of ten, but about one magnetic run in fifty ended in another state."}, "notes": ["The moments are spins alone, and a site's is that within a sphere whose radius is about 0.4 of its atom's shortest bond. That holds only a third to three quarters of a 4d or 5d ion's spin.", "A label such as O1 counts that element's sites, in the structure's order.", "The polarisation is averaged over about 0.1 eV.", "r²SCAN binds monovalent Cu in oxides too weakly against divalent Cu and the metal, by about 0.1 eV for each Cu atom in our test against measurement. So it makes Cu₂O unstable against CuO and Cu, though the real one is stable."], "caution": "Some of these results are doubtful; see the notes after them.", "structure": {"cell": {"a": 10.477, "c": 6.431}, "sites": [["Ca", "3a", 0, 0, 0], ["Cu", "9e", 0.5, 0, 0], ["Mn", "3b", 0, 0, 0.5], ["Ru", "9d", 0.5, 0, 0.5], ["O", "18f", 0.0145, 0.1642, 0.6832], ["O", "18f", 0.0451, 0.2618, 0.0899]], "relaxed_in": "r²SCAN+U (U = 1.7 eV on Mn)", "starting_structure": "a calculated one from the Materials Project"}, "values": {"magnetic_order": "ferrimagnetic", "kind_of_order_is_decided_in_this_method": false, "net_moment_μB_per_formula_unit": 0.0, "site_moments_μB": {"Cu": 0.44, "Mn": 3.61, "Ru": -1.07, "O1": -0.08, "O2": -0.08}, "spin_polarisation_at_fermi_level_percent": 100, "whole_band_gap_of_the_insulating_spin_eV": 0.95, "list_of_orders": [{"order": "the ground state's order (spins opposed in all of the Mn–Ru pairs at 3.67 Å, none of the Ru–Ru pairs at 3.67 Å, all of the Mn–Ru pairs at 3.69 Å and all at 3.75 Å)", "energy_meV_per_magnetic_atom": -49}, {"order": "spins opposed in none of the Mn–Ru pairs at 3.67 Å, none of the Ru–Ru pairs at 3.67 Å, all of the Mn–Ru pairs at 3.69 Å and all at 3.75 Å (0.3 to 1.1 μB on Ru)", "energy_meV_per_magnetic_atom": -2.2}, {"order": "spins opposed in all of the Mn–Ru pairs at 3.67 Å, none of the Ru–Ru pairs at 3.67 Å, half of the Mn–Ru pairs at 3.69 Å and half at 3.75 Å", "energy_meV_per_magnetic_atom": -0.3}, {"order": "parallel spins on Mn and Ru with Cu opposed", "energy_meV_per_magnetic_atom": 0}]}, "ground_state": {"method": "r²SCAN+U", "program": "dft", "energy_above_hull_meV_per_atom": 11}, "notes_on_the_results": {"notes": ["By their coarse meshes of k-points, the list's energies can be several meV off.", "Spins are opposed in all of the Mn–Ru pairs at 3.71 Å and in none of the Ru–Ru pairs at 3.71 Å.", "This is the lowest state found from 45 collinear starts. The list's distances and energies, per Mn or Ru atom, are from rougher runs with fewer k-points, on the structure relaxed from parallel spins. With the two compared states relaxed and with the full k-points, this state lies 64 meV per Mn or Ru atom below the state whose large Mn and Ru spins are parallel. The list leaves out further states, from −19.1 up.", "The electrons with a U may settle in several states, and this is the lowest that a search found in this cell.", "It is a half-metal, with its gap in the spin of the negative moments.", "The crystal comes out as a metal with its U, which suits insulators: a U favours moments, and an order of charges or orbitals that would open a gap can be missed.", "The ground state leaves out spin–orbit coupling, which is strong on Ru, and can change or remove the moments, and with them the order and any gap."]}}